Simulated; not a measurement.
{"formula": "RbHgF3", "space_group": "Pm-3m", "property": "electric field gradients and quadrupole couplings", "method": {"name": "r²SCAN", "program": "dft", "known_error": "In our tests on 74 crystals, 83 quadrupole couplings of various elements lay typically 10% from the measured ones, and within 25% four times in five, though small ones can be far off."}, "notes": ["The gradients are for atoms at rest. Vzz is the tensor's principal value of largest size.", "Spin–orbit coupling is left out, which can move the gradients at and beside Hg. In our tests it moved some heavy elements' by next to nothing, and Bi's in Bi₂Se₃ by over half.", "The remaining notes are on the crystal's structure and ground state.", "A real form can lie above another if it is made at high pressure or temperature. DFT can also misrank two forms, as r²SCAN puts rutile above anatase, and hcp Co above bcc.", "The gap of a halide in r²SCAN is typically 25 to 35% too narrow, by our tests.", "With spin–orbit coupling a gap in r²SCAN is usually too narrow, so it needn't be nearer the real one than the gap without."], "caution": "The crystal's structure or ground state is in some doubt; see the notes after the results.", "values": {"sites": {"Rb": {"Vzz_1e21_V_per_m2": 0.0}, "Hg": {"Vzz_1e21_V_per_m2": 0.0}, "F": {"Vzz_1e21_V_per_m2": 11.3, "asymmetry": 0.0, "Vzz_axis": "along ⟨100⟩ (towards a neighbouring Hg)"}}}, "structure": {"cell": {"a": 4.539}, "sites": [["Rb", "1a", 0, 0, 0], ["Hg", "1b", 0.5, 0.5, 0.5], ["F", "3c", 0, 0.5, 0.5]], "relaxed_in": "r²SCAN", "starting_structure": "a measured one from the Crystallography Open Database"}, "ground_state": {"method": "r²SCAN", "program": "dft", "energy_above_hull_meV_per_atom": 11, "magnetic_order": "none"}, "notes_on_the_results": {"notes": ["Among the atoms of F, Vzz lies along 3 different directions.", "By Löwdin's projections, F's p orbital along the axis of Vzz holds 1.82 electrons, and the two across it 1.97 each on average. These counts move charge from anions to cations, so they compare only between sites with like neighbours, and to about 0.03 electron. In our tests an imbalance of under 0.2 electron followed the gradient poorly.", "The remaining notes are on the crystal's structure and ground state.", "The crystal lies 11 meV per atom above another structure of this formula, one built by analogy with a form of KCdF₃, in space group Pnma."]}, "run_times": {"this_property": ["r²SCAN single point with electric field gradients (5 atoms, 500 k-points): 4 s on 4 vCPUs (AMD EPYC).", "r²SCAN single point (5 atoms, 500 k-points): 4 s on 4 vCPUs (AMD EPYC).", "Together these used 32 vCPU-seconds."]}}